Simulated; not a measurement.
{"fragment": "CHOH", "formula": "CH2O", "covered_by": "PF3*, 3 in the cell, or 2.9 a nm²", "face": "Ir(111)", "about": "Part of a network of reactions for the thermal atomic layer deposition of Ir on itself. The slab was cut from the crystal at rev-vdW-DF2's lattice (a = 3.859 Å), and is 11.1 Å thick, with its lowest 67% of atoms held. In rev-vdW-DF2's tests of this slab with Cl, CO and an adatom, a finer k-mesh than the energies' moved an energy of adsorption by up to 0.02 eV (1.0%), a wider cell (where the site was the same) by 0.05 eV (2.3%), and more held layers by 0.06 eV (2.9%), where the percentages are of those energies' mean size.", "method": "Plane-wave PAW DFT in our DFT code. rev-vdW-DF2 made the structures and vibrations, from starts that learned potentials proposed, and r²SCAN+rVV10, optB88-vdW and RPBE are single points on those structures. optB88-vdW is close kin to rev-vdW-DF2, so their agreement shows little. RPBE has no dispersion, so it binds large fragments too weakly, to the slab and to each other. A star marks what is adsorbed. Energies are electronic, with no zero-point energy unless they say so. PET-MAD ran with D3 dispersion. The slab is Ir96, with its lowest 64 atoms held, in a cell of 1.03 nm² by 27.5 Å, with a dipole correction. Its k-mesh is 2×2 shifted for structures and 3×3 shifted for energies, which are extrapolated from a Gaussian smearing of 0.2 eV. Each energy had a search for lower electronic states. rev-vdW-DF2's also tested for a magnet, and the other methods have spin only where it found one. In a bond or a structure the slab's atoms are marked (s) and the layer's (l), and z is from the slab's highest atom under the layer alone. Atoms count as bonded within 1.22 times the sum of their covalent radii plus 0.1 Å, and hollows of different stacking aren't told apart. Wavenumbers are with the slab held still, so by the reduced mass the stretch of a bond to one of its atoms is too low, by up to about half where that atom is much the lighter. The layer is held still too, so the stretch of a heavy atom's bond to one of its light atoms can be several times too low. The layer's copies are spectators, and whatever the equation names is added to them. Every structure has that same count, which stay whole on the slab but are arranged anew, and its energy is taken against the layer alone, as its own search arranged it, which needn't be the lowest way. What is added can squeeze the spectators into the rest of a small cell, which can cost more than on a wide face at this coverage. Only a metal atom that is added, bare or in a complex, may bond to spectators, and not if one of its ligands is their like. Any other bond to one counts as another species, and so as another step. Whether such a layer would form, or last at a process's temperature, isn't tested here.", "the_layer_alone_in_rev-vdW-DF2": {"copies_by_their_bonds": {"P to 1 Ir": 3}}, "known_errors": ["Against 9 binding energies of H, O and small molecules on Ru, Rh and Ir, derived from measurements, the mean absolute error was 0.33 eV (29% of the mean size) in rev-vdW-DF2, 0.49 (43%) in r²SCAN+rVV10, 0.33 (29%) in optB88-vdW and 0.29 (25%) in RPBE. In rev-vdW-DF2, all of them were too strong. RPBE's error is mostly that of NH₃ and two alkanes, which it binds too weakly or not at all. In rev-vdW-DF2, 7 differences between them of over 0.2 eV (0.61 on average) were 25% off, and 100% had the right sign. So rev-vdW-DF2 missed our pass mark (0.2 eV and 25%, with differences under 50% off and 85% right in sign). Trends between faces are barely tested. No measured case had a halogen, a precursor or a large ligand, or was on Mo or a compound.", "That check is of clean faces. Among spectators only two values were checked, water's binding among O on Ru and CO's barrier to burning among O on Rh (with 0.44 of a layer, against the measured 0.5), and the mean absolute error was 0.18 eV (20% of the mean size) in rev-vdW-DF2, 0.33 (37%) in r²SCAN+rVV10, 0.18 (21%) in optB88-vdW and 0.27 (30%) in RPBE. These are too few for a pass.", "A lower arrangement may exist. A fragment that is no step's reactant has seldom had such a start.", "Of 161 random states and tops on covered faces, a search twice as long from another seed found one lower by over 0.1 eV for 29 (18%), by 1.12 eV at most, and only a higher one for 25. It found one for 1 of the 2 that had none.", "In 14 random cases with no spin in the narrower cells, VASP's r²SCAN+rVV10 gave the saddles' heights over their two ends within 0.008 eV of this program's on average (1.0% of their mean size), and 0.04 eV at worst."], "search": "The learned potential PET-MAD relaxed 72 starts, and then 32 changes to the lowest. Some were set aside, as it broke up (5 starts). Another learned potential relaxed the lowest again. DFT relaxed 5 of the proposed structures.", "reaction": "CH4(g) + H2O(g) → CHOH* + 2 H2(g)", "its_energy_eV": {"covered": {"rev-vdW-DF2": 0.93, "r²SCAN+rVV10": 0.98, "optB88-vdW": 0.87, "RPBE": 1.61, "range": "0.74 eV, 67% of their mean size (0.11 eV without RPBE)", "signs": "agree"}, "clean": {"rev-vdW-DF2": 0.93, "r²SCAN+rVV10": 0.97, "optB88-vdW": 0.92, "RPBE": 1.55}}, "rise_from_the_clean_face_eV": {"rev-vdW-DF2": -0.01, "r²SCAN+rVV10": 0.01, "optB88-vdW": -0.04, "RPBE": 0.05, "range": "0.09 eV, of values near zero (0.05 eV without RPBE)", "signs": "differ, but only by RPBE's"}, "in_rev-vdW-DF2": {"bonded": "C to 1 Ir", "bonded_on_the_clean_face": "C to 1 Ir", "bonds_to_the_slab_Å": {"C1–Ir(s)": [1.91]}, "own_bonds_Å": {"C1–H2": 1.1, "C1–O3": 1.31, "O3–H4": 0.99}, "bader_charge_e": 0.14, "bader_charges_e": {"C1": 0.56, "H2": 0.09, "O3": -1.07, "H4": 0.56}, "work_function_eV": {"the_layer_alone": 5.55, "with_it": 5.35}, "wavenumbers_cm-1": "51 98 132 326 633 659 926 1167 1272 1374 2981 3278", "to_the_nearest_spectators_Å": ["H4–F(l) 2.53", "O3–F(l) 3.33", "C1–F(l) 3.52"], "structure_Å": "C1 0.00 0.00 1.93; H2 0.17 0.91 2.53; O3 -0.20 -1.02 2.74; H4 -0.37 -1.83 2.19; Ir(s) 0.01 0.00 0.02; F(l) -1.95 -3.66 2.95; F(l) 3.10 -1.38 2.90; F(l) -2.71 2.03 2.90"}, "run_times": ["a search for a fragment's layers with the learned potential PET-MAD (128 atoms): 2,328 s on 16 vCPUs (AMD EPYC).", "anneals by molecular dynamics, and relaxations with a learned potential, and not DFT (108 atoms): 124 s on one shared H100.", "relaxations with a learned potential, and not DFT, 2 runs (108 to 112 atoms): 2 to 3 s each on one shared H100.", "rev-vdW-DF2 relaxation of a slab in our DFT code, 10 runs (108 to 112 atoms): 72 to 1,144 s each on 16 vCPUs (AMD EPYC, Intel Xeon).", "rev-vdW-DF2 single point on a slab in our DFT code, with a search for lower electronic states, 3 runs (108 to 112 atoms): 36 to 493 s each on 16 vCPUs (AMD EPYC).", "a search for a fragment's poses with the learned potential PET-MAD (100 atoms): 173 s on 16 vCPUs (AMD EPYC).", "a search for a fragment's poses among spectators with the learned potential PET-MAD (112 atoms): 479 s on 16 vCPUs (AMD EPYC).", "r²SCAN+rVV10 single point on a slab in our DFT code, with a search for lower electronic states, 2 runs (108 to 112 atoms): 253 to 780 s each on 16 vCPUs (AMD EPYC, Intel Xeon).", "optB88-vdW single point on a slab in our DFT code, with a search for lower electronic states, 2 runs (108 to 112 atoms): 64 to 195 s each on 16 vCPUs (AMD EPYC, Intel Xeon).", "RPBE single point on a slab in our DFT code, with a search for lower electronic states, 2 runs (108 to 112 atoms): 71 to 142 s each on 16 vCPUs (AMD EPYC, Intel Xeon).", "rev-vdW-DF2 force constants of an adsorbate by finite differences in our DFT code (112 atoms): 698 s on 16 vCPUs (AMD EPYC)."]}